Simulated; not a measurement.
{"formula": "RbZn(HSeO3)2Cl", "space_group": "P2/c", "property": "phonon spectrum", "method": {"name": "harmonic phonons by finite displacements in r²SCAN", "program": "The DFT code for the forces and phonopy 4.13 for the interpolation, with our own scripts for the force constants and sums", "known_error": "In our tests of r²SCAN on insulators without moments, the highest optical frequency at Γ, without any longitudinal shift, was typically 1.3% from the measured one (91 crystals) and the entropy at 298 K 1.2% (62), with nine in ten within about 6 and 4%, but one soft polar mode was 30% too low."}, "notes": ["The force constants are from frozen waves at 8 distinct wavevectors, on a superlattice that is at least 12 Å across.", "The LO–TO splitting is from Born charges and ε∞ found by perturbation theory with r²SCAN.", "The optical frequencies at Γ are without the shift of the longitudinal modes.", "The sums over the modes are given whether or not the crystal survives to each temperature, and leave out anharmonicity and thermal expansion.", "An instability between the calculated wavevectors could be missed, as could a weak one to a uniform strain.", "The Debye temperature is that of a Debye spectrum with the same mean frequency, and can lie far from the usual one, which rests on the sound waves.", "The dispersion's lines are in the reciprocal axes of the conventional cell, and run from Γ up to the wave that doubles the primitive cell. A point with * is interpolated, which is least sure for the lowest branches, and can make a real mode imaginary. At ζ = 0 the longitudinal modes have their shift for that direction.", "Wavevectors q are in the reciprocal axes of the conventional cell.", "The remaining notes are on the crystal's structure and ground state.", "The gap in r²SCAN is typically 20 to 30% too narrow, by our tests."], "values": {"has_imaginary_modes": false, "highest_frequency_cm-1": 3157, "optical_frequencies_at_gamma_cm-1": [57, 60, 62, 63, 66, 68, 80, 82, 82, 90, 91, 95, 96, 96, 103, 107, 111, 111, 128, 134, 139, 142, 146, 150, 158, 161, 174, 187, 188, 196, 206, 208, 230, 250, 252, 254, 256, 266, 279, 347, 347, 350, 356, 388, 400, 430, 431, 450, 461, 475, 475, 641, 643, 647, 652, 706, 716, 739, 763, 777, 782, 788, 796, 806, 812, 819, 842, 1225, 1225, 1243, 1245, 3065, 3066, 3100, 3101], "highest_longitudinal_frequency_at_gamma_cm-1": 3155, "frequencies_at_zone_boundary_cm-1": {"q = (0, 1/2, 0)": [25, 36, 45, 46, 53, 60, 60, 70, 72, 73, 81, 83, 87, 90, 92, 93, 97, 100, 105, 114, 121, 125, 135, 136, 138, 147, 147, 160, 170, 173, 185, 186, 197, 211, 213, 231, 244, 249, 263, 269, 273, 281, 347, 350, 351, 352, 388, 400, 431, 439, 449, 461, 475, 475, 638, 649, 650, 661, 705, 717, 739, 762, 777, 784, 791, 791, 811, 816, 824, 830, 1224, 1225, 1243, 1244, 3063, 3066, 3107, 3116], "q = (0, 0, 1/2)": [30, 30, 36, 36, 62, 62, 75, 75, 76, 76, 84, 84, 88, 88, 92, 92, 100, 100, 108, 108, 125, 125, 137, 137, 142, 142, 152, 152, 167, 167, 185, 185, 210, 210, 223, 223, 252, 252, 263, 263, 274, 274, 347, 347, 353, 353, 393, 393, 433, 433, 455, 455, 475, 475, 640, 640, 652, 652, 723, 723, 755, 755, 785, 785, 802, 802, 813, 813, 836, 836, 1226, 1226, 1244, 1244, 3066, 3066, 3101, 3101], "q = (1/2, 1/2, 0)": [30, 48, 50, 59, 61, 64, 72, 72, 73, 76, 79, 82, 85, 88, 90, 92, 96, 97, 104, 105, 111, 113, 117, 125, 137, 146, 150, 168, 169, 175, 190, 210, 218, 232, 234, 236, 238, 248, 256, 267, 275, 301, 321, 331, 355, 361, 387, 398, 435, 439, 457, 473, 475, 476, 630, 641, 666, 670, 705, 712, 745, 756, 775, 783, 792, 796, 816, 817, 821, 822, 1220, 1225, 1242, 1245, 3064, 3065, 3124, 3139], "q = (1/2, 0, 0)": [31, 42, 50, 52, 60, 63, 63, 67, 70, 79, 82, 84, 87, 90, 92, 95, 96, 101, 104, 113, 116, 116, 118, 129, 142, 143, 155, 164, 165, 176, 190, 212, 216, 224, 228, 238, 240, 254, 260, 265, 276, 292, 325, 334, 352, 359, 387, 398, 435, 436, 454, 475, 477, 486, 640, 655, 659, 670, 707, 714, 747, 754, 777, 782, 790, 792, 816, 819, 822, 827, 1221, 1228, 1245, 1246, 3066, 3066, 3116, 3157], "q = (0, 1/2, 1/2)": [36, 36, 39, 39, 63, 63, 68, 68, 71, 71, 84, 84, 90, 90, 93, 93, 100, 100, 104, 104, 125, 125, 134, 134, 139, 139, 158, 158, 168, 168, 186, 186, 203, 203, 227, 227, 246, 246, 268, 268, 275, 275, 348, 348, 352, 352, 393, 393, 437, 437, 455, 455, 475, 475, 640, 640, 658, 658, 722, 722, 744, 744, 783, 783, 792, 792, 815, 815, 825, 825, 1224, 1224, 1244, 1244, 3064, 3064, 3112, 3112], "q = (1/2, 1/2, 1/2)": [39, 39, 52, 52, 71, 71, 74, 74, 77, 77, 81, 81, 85, 85, 91, 91, 95, 95, 105, 105, 110, 110, 124, 124, 145, 145, 154, 154, 174, 174, 196, 196, 231, 231, 234, 234, 240, 240, 259, 259, 291, 291, 325, 325, 358, 358, 392, 392, 437, 437, 464, 464, 476, 476, 635, 635, 667, 667, 725, 725, 738, 738, 778, 778, 801, 801, 809, 809, 824, 824, 1222, 1222, 1244, 1244, 3065, 3065, 3131, 3131], "q = (1/2, 0, 1/2)": [43, 43, 52, 52, 56, 56, 71, 71, 74, 74, 84, 84, 90, 90, 93, 93, 101, 101, 107, 107, 113, 113, 124, 124, 145, 145, 157, 157, 172, 172, 196, 196, 229, 229, 233, 233, 246, 246, 258, 258, 284, 284, 328, 328, 356, 356, 392, 392, 436, 436, 463, 463, 481, 481, 645, 645, 663, 663, 725, 725, 747, 747, 777, 777, 804, 804, 807, 807, 825, 825, 1224, 1224, 1246, 1246, 3066, 3066, 3134, 3134]}, "dispersion_cm-1": {"(ζ, 0, 0)": {"ζ = 0": [0, 0, 0, 57, 60, 62, 63, 66, 68, 81, 82, 83, 90, 91, 95, 96, 99, 105, 107, 111, 111, 128, 134, 139, 142, 150, 158, 161, 167, 174, 187, 188, 198, 206, 212, 230, 252, 254, 256, 266, 279, 280, 347, 348, 350, 356, 388, 400, 431, 431, 450, 475, 475, 492, 643, 647, 652, 672, 706, 719, 739, 763, 779, 782, 788, 796, 806, 812, 820, 842, 1225, 1229, 1243, 1245, 3065, 3066, 3100, 3155], "ζ = 1/4*": [16, 24, 45, 55, 59, 63, 63, 64, 67, 80, 82, 83, 86, 92, 95, 95, 97, 102, 105, 111, 112, 120, 128, 137, 143, 146, 154, 163, 166, 176, 193, 196, 208, 216, 221, 230, 248, 254, 254, 271, 273, 288, 336, 340, 352, 358, 387, 399, 433, 434, 452, 475, 476, 490, 641, 653, 654, 671, 707, 717, 741, 759, 777, 783, 789, 793, 811, 814, 820, 838, 1223, 1228, 1245, 1245, 3065, 3066, 3108, 3156], "ζ = 1/2": [31, 42, 50, 52, 60, 63, 63, 67, 70, 79, 82, 84, 87, 90, 92, 95, 96, 101, 104, 113, 116, 116, 118, 129, 142, 143, 155, 164, 165, 176, 190, 212, 216, 224, 228, 238, 240, 254, 260, 265, 276, 292, 325, 334, 352, 359, 387, 398, 435, 436, 454, 475, 477, 486, 640, 655, 659, 670, 707, 714, 747, 754, 777, 782, 790, 792, 816, 819, 822, 827, 1221, 1228, 1245, 1246, 3066, 3066, 3116, 3157]}, "(0, ζ, 0)": {"ζ = 0": [0, 0, 0, 58, 60, 62, 63, 66, 68, 81, 82, 82, 90, 95, 96, 96, 98, 103, 107, 111, 113, 128, 134, 139, 142, 146, 152, 158, 162, 174, 187, 188, 196, 206, 208, 230, 250, 252, 256, 266, 274, 279, 347, 348, 350, 356, 388, 400, 430, 440, 450, 461, 475, 475, 641, 643, 652, 657, 706, 716, 739, 768, 777, 782, 788, 796, 812, 819, 820, 843, 1225, 1226, 1243, 1245, 3065, 3066, 3101, 3116], "ζ = 1/4*": [17, 28, 35, 47, 54, 59, 62, 67, 76, 77, 80, 82, 90, 92, 94, 95, 97, 101, 105, 112, 118, 126, 135, 137, 139, 149, 151, 154, 168, 173, 186, 187, 196, 209, 210, 231, 247, 249, 263, 265, 274, 280, 348, 348, 351, 353, 388, 400, 431, 440, 449, 461, 475, 475, 639, 647, 651, 659, 706, 717, 739, 765, 777, 783, 789, 793, 811, 818, 822, 835, 1225, 1226, 1243, 1244, 3064, 3066, 3104, 3116], "ζ = 1/2": [25, 36, 45, 46, 53, 60, 60, 70, 72, 73, 81, 83, 87, 90, 92, 93, 97, 100, 105, 114, 121, 125, 135, 136, 138, 147, 147, 160, 170, 173, 185, 186, 197, 211, 213, 231, 244, 249, 263, 269, 273, 281, 347, 350, 351, 352, 388, 400, 431, 439, 449, 461, 475, 475, 638, 649, 650, 661, 705, 717, 739, 762, 777, 784, 791, 791, 811, 816, 824, 830, 1224, 1225, 1243, 1244, 3063, 3066, 3107, 3116]}, "(0, 0, ζ)": {"ζ = 0": [0, 0, 0, 57, 60, 62, 63, 66, 72, 81, 82, 83, 90, 91, 95, 96, 96, 107, 109, 111, 111, 128, 135, 139, 142, 147, 150, 158, 161, 174, 187, 188, 206, 208, 219, 230, 252, 254, 256, 266, 269, 279, 347, 348, 350, 356, 388, 400, 431, 433, 450, 461, 475, 475, 642, 643, 647, 652, 706, 739, 749, 763, 782, 788, 796, 806, 812, 817, 827, 842, 1225, 1226, 1243, 1245, 3065, 3066, 3100, 3101], "ζ = 1/4*": [16, 17, 38, 47, 51, 62, 69, 70, 76, 81, 83, 84, 87, 91, 93, 95, 98, 104, 108, 110, 117, 128, 135, 139, 140, 147, 150, 157, 160, 176, 178, 196, 200, 215, 218, 228, 252, 254, 258, 267, 269, 278, 347, 348, 351, 355, 389, 398, 432, 433, 451, 459, 475, 475, 640, 641, 649, 653, 711, 734, 751, 760, 783, 787, 797, 808, 808, 816, 830, 840, 1225, 1226, 1244, 1245, 3065, 3066, 3101, 3101], "ζ = 1/2": [30, 30, 36, 36, 62, 62, 75, 75, 76, 76, 84, 84, 88, 88, 92, 92, 100, 100, 108, 108, 125, 125, 137, 137, 142, 142, 152, 152, 167, 167, 185, 185, 210, 210, 223, 223, 252, 252, 263, 263, 274, 274, 347, 347, 353, 353, 393, 393, 433, 433, 455, 455, 475, 475, 640, 640, 652, 652, 723, 723, 755, 755, 785, 785, 802, 802, 813, 813, 836, 836, 1226, 1226, 1244, 1244, 3066, 3066, 3101, 3101]}}, "density_of_states": {"bin_width_cm-1": 200, "percent_of_modes": [41, 21, 8, 15, 5, 0, 5, 0, 0, 0, 0, 0, 0, 0, 0, 5]}, "mean_frequency_cm-1": 513, "mean_frequency_by_element_cm-1": {"Rb": 77, "Zn": 166, "H": 1617, "Se": 243, "Cl": 136, "O": 428}, "debye_temperature_of_the_mean_frequency_K": 984, "widest_gap_cm-1": 1817, "branch_groups": [{"branches": 42, "range_cm-1": [0, 301], "kinetic_energy_percent": {"O": 36, "Se": 21, "Rb": 14, "Cl": 14, "Zn": 14}}, {"branches": 4, "range_cm-1": [321, 361], "kinetic_energy_percent": {"O": 88}}, {"branches": 2, "range_cm-1": [387, 400], "kinetic_energy_percent": {"O": 89}}, {"branches": 2, "range_cm-1": [430, 441], "kinetic_energy_percent": {"O": 90}}, {"branches": 4, "range_cm-1": [449, 491], "kinetic_energy_percent": {"O": 82, "Se": 12}}, {"branches": 4, "range_cm-1": [630, 671], "kinetic_energy_percent": {"O": 80, "Se": 18}}, {"branches": 4, "range_cm-1": [705, 768], "kinetic_energy_percent": {"O": 71, "Se": 16, "H": 13}}, {"branches": 8, "range_cm-1": [775, 843], "kinetic_energy_percent": {"O": 52, "H": 41}}, {"branches": 2, "range_cm-1": [1220, 1229], "kinetic_energy_percent": {"H": 94}}, {"branches": 2, "range_cm-1": [1242, 1246], "kinetic_energy_percent": {"H": 93}}, {"branches": 2, "range_cm-1": [3063, 3067], "kinetic_energy_percent": {"H": 94}}, {"branches": 2, "range_cm-1": [3100, 3157], "kinetic_energy_percent": {"H": 94}}], "zero_point_energy_meV_per_atom": 95.3, "vibrational_free_energy_meV_per_atom": {"50 K": 95, "100 K": 92, "200 K": 78, "298 K": 57, "600 K": -41, "1000 K": -222}, "vibrational_entropy_J_per_K_mol_atoms": {"50 K": 3.3, "100 K": 8.7, "200 K": 17.3, "298 K": 23.8, "600 K": 37.6, "1000 K": 49.0}, "isochoric_heat_capacity_J_per_K_mol_atoms": {"50 K": 5.5, "100 K": 10.0, "200 K": 14.9, "298 K": 17.7, "600 K": 21.4, "1000 K": 23.0}, "isochoric_specific_heat_at_298_K_J_per_g_K": 0.519, "mean_on_site_force_constant_N_per_m": {"Rb": 34, "Zn": 138, "H": 218, "Se": 553, "Cl": 51, "O": 279}, "rms_displacement_along_one_axis_at_298_K_Å": {"Rb": 0.149, "Zn": 0.127, "H": 0.183, "Se": 0.125, "Cl": 0.164, "O": 0.145}, "rms_displacement_along_one_axis_at_0_K_Å": {"Rb": 0.054, "Zn": 0.048, "H": 0.132, "Se": 0.045, "Cl": 0.068, "O": 0.068}, "rms_displacement_by_axis_at_298_K_Å": {"Rb": {"a": 0.146, "b": 0.139, "c": 0.153}, "Zn": {"a": 0.124, "b": 0.151, "c": 0.099}, "H": {"a": 0.176, "b": 0.19, "c": 0.188}, "Se": {"a": 0.135, "b": 0.136, "c": 0.101}, "Cl": {"a": 0.17, "b": 0.146, "c": 0.171}, "O": {"a": 0.143, "b": 0.158, "c": 0.132}}}, "structure": {"cell": {"a": 6.426, "b": 6.157, "c": 10.733, "beta": 103.28}, "sites": [["Rb", "2e", 0, 0.1628, 0.25], ["Zn", "2f", 0.5, 0.5605, 0.25], ["H", "4g", 0.0687, 0.341, 0.589], ["Se", "4g", 0.2954, 0.311, 0.9886], ["Cl", "2f", 0.5, 0.9338, 0.25], ["O", "4g", 0.0326, 0.2155, 0.926], ["O", "4g", 0.2463, 0.4523, 0.1157], ["O", "4g", 0.3135, 0.491, 0.3835]], "relaxed_in": "r²SCAN", "starting_structure": "a measured one from the Crystallography Open Database"}, "ground_state": {"method": "r²SCAN", "program": "dft", "energy_above_hull_meV_per_atom": 0, "magnetic_order": "none"}, "notes_on_the_results": {"notes": ["The zone's boundary is listed only where a wave doubles the cell. The softest mode there has 46% of its kinetic energy on Se, 25% on O, 15% on Zn and 11% on Rb, and moves the atoms mostly along a."]}, "run_times": {"this_property": ["r²SCAN single point (26 atoms, 32 k-points): 32 s on 4 vCPUs (AMD EPYC).", "r²SCAN single point, 183 runs: from 8 s (26 atoms, 32 k-points) to 42 s (52 atoms, 16 k-points) on 16 vCPUs, summing to 54 min.", "r²SCAN DFPT permittivity and Born charges with their ground state (26 atoms, 24 k-points, further k-points of its own for the field's response): 22 s on 16 vCPUs (AMD EPYC).", "phonopy, phonon spectrum and thermal properties from given force constants (26 atoms): 7 s on 4 vCPUs (AMD EPYC).", "phonopy, phonon density of states from given force constants (26 atoms): 4 s on 4 vCPUs (AMD EPYC).", "phonopy, phonon dispersion from given force constants (26 atoms): 2 s on 4 vCPUs (AMD EPYC).", "Together these used 15 vCPU-hours."]}}